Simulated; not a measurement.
{"formula": "ZnRhF5", "space_group": "C2/c", "property": "point defect", "of": {"defect": "interstitial H"}, "method": {"name": "HSE06 supercell at one k-point, with the atoms held where r²SCAN left them after a search in PBEsol, and corrected for its size", "program": "VASP 6.6.1, with our DFT code for the band gap and the permittivities, and pydefect 0.10.1 for the correction"}, "notes": ["Charges from +1 to −1 were calculated, in a supercell of 70 atoms whose images lie 9.7 Å apart. There, at one mean-value k-point, away from Γ, VASP relaxed twelve defect structures with PBEsol, and then, with r²SCAN, the best at each charge that the defect held. A relaxation stops, often at its first step in the second functional, once it is predicted to gain under 4 meV more in the first or 8 meV in the second, and that gain is counted. One that runs out of steps may have up to 50 meV left. The size correction (after Kumagai and Oba) uses a static permittivity of 5.1 to 12.5 by axis.", "Only its likeliest places were calculated, so a lower one may have been missed. Only the nearest neighbours are listed, so longer bonds may be left out.", "The remaining notes are on the crystal's structure and ground state.", "In our tests on compounds of Rh, Ir, Pd, Pt or Au with oxygen or a halogen, the gap in r²SCAN was typically 30 to 50% narrower than HSE06's, which may itself be too wide."], "caution": "Some of these results are doubtful; see the notes after them.", "structure": {"cell": {"a": 8.333, "b": 6.293, "c": 7.351, "beta": 114.21}, "sites": [["Zn", "4e", 0, 0.4811, 0.25], ["Rh", "4a", 0, 0, 0], ["F", "4e", 0, 0.1179, 0.25], ["F", "8f", -0.035, 0.3059, 0.5337], ["F", "8f", 0.2482, 0.5662, 0.8546]], "relaxed_in": "r²SCAN", "starting_structure": "a calculated one from the Alexandria database"}, "values": {"host_band_gap_eV": 3.23, "stable_charges": [1, 0, -1], "transition_levels": [{"charges": "+1/0", "above_valence_band_eV": 2.38, "below_conduction_band_eV": 0.85}, {"charges": "0/-1", "above_valence_band_eV": 3.0, "below_conduction_band_eV": 0.23}]}, "ground_state": {"method": "r²SCAN", "program": "our DFT code", "energy_above_hull_meV_per_atom": 71, "magnetic_order": "none"}, "notes_on_the_results": {"notes": ["VASP then ran HSE06 on three of the defect's structures and on the perfect cell, with the atoms held. Those are the states that were stable in r²SCAN or might become so, and the hybrid hasn't tested any other charge. The valence-band top is the perfect cell's highest level, moved by r²SCAN's step from its k-point to the true top, and the gap of 3.2 eV is HSE06's by our DFT code.", "As the Fermi level rises through the gap, the defect's charge goes from +1 to 0, then −1. (+1/0) lies 2.38 eV above the valence-band top and 0.85 eV below the conduction-band bottom. (0/−1) lies 3.00 eV above the valence-band top and 0.23 eV below the conduction-band bottom.", "Counting from the valence-band top, the study from r²SCAN's energies, in the same gap, has (+1/0) at 2.01 eV; (0/−1) unsettled at 3.02 eV. That study's energy at a charge of 0 isn't plain r²SCAN's, whose self-interaction tends to spread a carrier. The trapped electron's energy is taken from its orbital, as calculated in the same structure without that carrier.", "At a charge of +1, it has 2 F at 1.16 Å, and one F atom has moved 0.8 Å towards it. At a charge of 0, with one unpaired electron and 83% of the atoms' spin on one Rh, it has 2 F at 1.13 to 1.19 Å, and one F atom has moved 0.9 Å towards it. At a charge of −1, it has 1 Rh at 1.50 Å, and one F atom has moved 1.1 Å away from it.", "At a charge of 0, HSE06 leaves a force of 1.0 eV/Å, net of any in the perfect cell, on an atom, so that state might gain up to some tenths of an eV by relaxing. With self-interaction taken out, the study in r²SCAN traps an electron 1.22 eV from the conduction-band bottom, at a charge of 0. Methods can differ by half an eV or more on such a carrier, even on one structure.", "In the study in r²SCAN, the last electron at a charge of −1 is bound hardly more deeply, if at all, than one that traps itself in the perfect crystal, which gains 0.61 eV with its self-interaction avoided. So it may belong or pass to the host, and that charge may not be stable. In such a compound of Rh, HSE06's gap may be too wide as well as too narrow, and the levels' depths err with it.", "The remaining notes are on the crystal's structure and ground state.", "The crystal's relaxation moved far from the starting structure."], "on_the_method": {"known_error": "This sort of defect wasn't checked systematically, but donors' levels deeper than 0.1 eV were 0.3 eV from measured ones on average, and anion vacancies' 0.5 eV."}}, "run_times": {"this_property": ["Our DFT code, r²SCAN single point (14 atoms, 63 k-points): 5 s on 4 vCPUs (AMD EPYC).", "Our DFT code, HSE06 single point with band energies (14 atoms, 98 k-points, bands at 2 k-points): 72 s on 16 vCPUs (Intel Xeon).", "Our DFT code, r²SCAN single point with band energies (14 atoms, 128 k-points, bands at 4 k-points): 7 s on 4 vCPUs (AMD EPYC).", "Our DFT code, r²SCAN DFPT Γ-point phonons, permittivity and Born charges with their ground state (14 atoms, 147 k-points, further k-points of its own for the field's response): 86 s on 16 vCPUs (Intel Xeon).", "pydefect, finite-size charge corrections, 19 runs: 2 to 4 s each on 4 vCPUs, summing to 48 s.", "Its runs, timed or not, include those on the perfect crystal, and the semilocal search for the defect's structures."]}}